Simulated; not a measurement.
{"fragment": "CHNH", "formula": "CH2N", "face": "Mo(111)", "about": "Part of a network of reactions for the thermal atomic layer deposition of Mo on itself. The slab was cut from the crystal at rev-vdW-DF2's lattice (a = 3.149 Å), and is 9.7 Å thick, with its lowest 50% of atoms held. In rev-vdW-DF2 its surface energy is 8% above that of the lowest face that was tried, (110). In rev-vdW-DF2's tests of this slab with Cl, CO and an adatom, a finer k-mesh than the energies' moved an energy of adsorption by up to 0.03 eV (1.5%), a wider cell (where the site was the same) by 0.010 eV (0.6%), and more held layers by 0.06 eV (3.7%), where the percentages are of those energies' mean size.", "method": "Plane-wave PAW DFT. rev-vdW-DF2 made the structures and vibrations, from starts that learned potentials proposed, and r²SCAN+rVV10, optB88-vdW and RPBE are single points on those structures. optB88-vdW is close kin to rev-vdW-DF2, so their agreement shows little, and RPBE has no dispersion, so it binds large fragments too weakly. A star marks what is adsorbed. Each fragment is alone in its cell on a clean face, where a film that grows is crowded and rough. Energies are electronic, with no zero-point energy unless they say so. The slab is Mo84, with its lowest 42 atoms held, in a cell of 1.20 nm² by 25 Å, with a dipole correction. Its k-mesh is 2×2 shifted for structures and 3×3 shifted for energies, which are extrapolated from a Gaussian smearing of 0.2 eV. Each energy had a search for lower electronic states. rev-vdW-DF2's also tested for a magnet, and the other methods have spin only where it found one. Free molecules and solids were relaxed in rev-vdW-DF2 too, in cells and meshes of their own, and each method has one cutoff for them and the slab. Atoms count as bonded within 1.22 times the sum of their covalent radii plus 0.1 Å, and hollows of different stacking aren't told apart. Wavenumbers are with the slab held still, so by the reduced mass the stretch of a bond to one of its atoms is too low, by up to about half where that atom is much the lighter.", "search": "The learned potential PET-MAD relaxed 40 starts, which were made by docking it at random sites. It then tried 16 changes to the lowest. Another learned potential relaxed 96 more starts. DFT relaxed 4 of the proposed structures.", "known_errors": ["Against 9 binding energies of H, O and small molecules on Ru, Rh and Ir, derived from measurements, the mean absolute error was 0.33 eV (29% of the mean size) in rev-vdW-DF2, 0.49 (43%) in r²SCAN+rVV10, 0.33 (29%) in optB88-vdW and 0.29 (25%) in RPBE. In rev-vdW-DF2, all of them were too strong. RPBE's error is mostly that of NH₃ and two alkanes, which it binds too weakly or not at all. In rev-vdW-DF2, 7 differences between them of over 0.2 eV (0.61 on average) were 25% off, and 100% had the right sign. So rev-vdW-DF2 missed our pass mark (0.2 eV and 25%, with differences under 50% off and 85% right in sign). Trends between faces are barely tested. No measured case had a halogen, a precursor or a large ligand, or was on Mo or a compound.", "A random 75 early fragments were searched again, about three times as hard and from another seed. In rev-vdW-DF2 that found a state over 0.1 eV lower (3% of a mean formation energy) in 6 of them, by at most 0.8 eV. The larger ones among them had had about 50 to 65 starts on PET-MAD, where later ones have 112."], "formation_energy_eV": {"reaction": "CH4(g) + NH3(g) → CHNH* + 2.5 H2(g)", "rev-vdW-DF2": 0.52, "r²SCAN+rVV10": 0.6, "optB88-vdW": 0.59, "RPBE": 1.48, "range": "0.96 eV, 120% of their mean size (0.08 eV without RPBE)", "signs": "agree"}, "in_rev-vdW-DF2": {"bonded": "C to 4 Mo; H to 1 Mo; N to 3 Mo", "bonds_to_the_slab_Å": {"C1–Mo(s)": [2.17, 2.29, 2.45, 2.52], "H2–Mo(s)": [2.17], "N3–Mo(s)": [2.25, 2.32, 2.4]}, "own_bonds_Å": {"C1–H2": 1.14, "C1–N3": 1.46, "N3–H4": 1.03}, "bader_charge_e": -1.19, "bader_charges_e": {"C1": -0.36, "H2": -0.04, "N3": -1.15, "H4": 0.35}, "work_function_eV": {"clean": 4.27, "with_it": 3.97}, "d_band_centre_of_the_bonded_atoms_when_clean_eV": -0.16, "largest_move_of_a_slab_atom_Å": 0.13, "wavenumbers_cm-1": "158 245 273 397 454 561 727 904 1113 1264 2518 3264", "poses_and_their_eV_above_it_on_the_structures_mesh": [["C to 4 Mo; H to 1 Mo; N to 3 Mo", 0.0], ["C to 2 Mo; N to 2 Mo", 0.03], ["C to 3 Mo; H to 1 Mo; N to 2 Mo", 0.22], ["C to 3 Mo; H to 1 Mo; N to 1 Mo", 0.34]], "structure_Å": "C1 0.00 0.00 0.58; H2 0.71 -0.25 1.44; N3 -1.38 -0.11 1.04; H4 -1.53 -0.04 2.06; Mo(s) -0.21 -0.40 -1.54; Mo(s) 1.45 1.62 -0.68; Mo(s) -1.07 1.95 0.03; Mo(s) 2.21 -0.87 0.00; Mo(s) -2.85 0.10 -0.65; Mo(s) -1.85 -2.23 0.03"}, "run_times": ["a search for a fragment's poses with the learned potential PET-MAD (88 atoms): 113 s on 16 vCPUs (AMD EPYC).", "relaxations with a learned potential, and not DFT (88 atoms): 5 s on one shared H100.", "rev-vdW-DF2 relaxation of a slab, 5 runs (84 to 88 atoms): 71 to 166 s each on 16 vCPUs (AMD EPYC, Intel Xeon).", "rev-vdW-DF2 single point on a slab, with a search for lower electronic states, 4 runs (84 to 88 atoms): 55 to 1,151 s each on 16 vCPUs (AMD EPYC, Intel Xeon).", "r²SCAN+rVV10 single point on a slab, with a search for lower electronic states, 2 runs (84 to 88 atoms): 183 to 197 s each on 16 vCPUs (AMD EPYC).", "optB88-vdW single point on a slab, with a search for lower electronic states, 2 runs (84 to 88 atoms): 81 to 210 s each on 16 vCPUs (Intel Xeon).", "RPBE single point on a slab, with a search for lower electronic states, 2 runs (84 to 88 atoms): 107 to 168 s each on 16 vCPUs (Intel Xeon).", "rev-vdW-DF2 force constants of an adsorbate by finite differences in the DFT code (88 atoms): 753 s on 16 vCPUs (AMD EPYC)."]}